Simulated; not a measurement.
{"material": "amorphous SiO₂/largely crystalline HfO₂ with an oxide layer of 75% Dy and 25% B", "family": "dipole layers between amorphous silica and largely crystalline hafnia", "design": {"dopant": "Dy", "codopant": "B", "share": 25}, "added_cations_1e14_per_cm2": {"B": 1.81, "Dy": 5.44}, "method": "Learned potentials made this structure. NEP89 quenched the two films, and PET-MAD relaxed them, and then, with every mass set to 25 u, melted the middle of the stack at 5000 K, held it at 3200 K for 4.5 ps, cooled it to 1400 K in 9 ps and then to 100 K, and relaxed it. r²SCAN in our DFT code at 500 eV (PAW, Γ point, dipole correction) then relaxed it for up to 12 steps, towards 0.12 eV/Å. Atoms tagged 0 stayed where the potentials put them, and those tagged 2 moved as one body. The undoped stacks' and crystalline oxides' values were calculated beforehand in our DFT code, with the same PAW files. A threshold shift is the vacuum step of a blank, which is the same stack with a layer of HfO₂, less this stack's. The learned potential is poor for open 4f shells, so it melted Y in place of Dy, and only the DFT relaxation tells the two apart. There Dy is trivalent, with its 4f electrons held in the core, so their levels are left out of the gap.", "check_against_measurements": "This method missed its check: for six elements, differences between mean shifts were 0.32 V off, where 0.25 was allowed and predicting no change gives 0.44. That supports a large change's direction, and not its size. The other quantities are unchecked. No measured shift was compared for B. Measured with Dy alone, in other stacks: about −0.25 V from a 1 nm cap, of which an unknown share reached the interface (Van Elshocht et al., Journal of Vacuum Science and Technology B 27, 209, 2009).", "limits": "There is no silicon channel, gate metal or fixed charge, and the layer was put at the interface by hand. The potentials have no explicit long-range electrostatics. PET-MAD's energies favour large dipoles more than r²SCAN's do, so it probably exaggerates differences between layers. The slab's free faces can set its gap. The melt's height is fixed by an assumed volume for each oxide, which the added thickness mostly repeats.", "note": "This is one small glass. Its step scatters from glass to glass by 0.6 to 1.2 V, depending on the layer, so only the mean of many is a prediction. A state's shares are as our DFT code divides it among the atoms, and another division would give other shares.", "caution": "Some of these results are doubtful; see the notes after them.", "zero_of_the_shifts": "The blank only adds HfO₂ to HfO₂, which should shift nothing, yet its vacuum step lies 0.26 ± 0.05 V from that of the stack with no layer, for an unknown cause. So the zero of these shifts is unsure by about that much, and those from the blank were mostly more negative than the measured ones. This layer's mean shift is negative from the blank and positive from the stack with no layer, so the calculation doesn't show which way it moves a threshold.", "threshold_shift_of_all_cells_V": {"mean": -0.259, "standard_error": 0.069, "cells": 128, "mean_from_the_stack_with_no_layer": 0.006}, "r2SCAN": {"vacuum_step_hafnia_less_silica_eV": -1.168, "slab_gap_eV": 4.061, "highest_filled_state_shares": {"Si": 0.02, "O": 0.93, "Hf": 0.01, "Dy": 0.05, "B": 0.0}, "lowest_empty_state_shares": {"Si": 0.0, "O": 0.43, "Hf": 0.49, "Dy": 0.08, "B": 0.0}, "threshold_shift_V": -0.924, "largest_force_left_eV_per_angstrom": 1.17, "dopants": {"B": {"effective_coordination_number": 2.97, "oxygen_bond_angstrom": 1.366, "share_of_its_oxygens_on_Si": 0.4, "share_of_its_oxygens_on_Hf": 0.4}, "Dy": {"effective_coordination_number": 4.94, "oxygen_bond_angstrom": 2.249, "share_of_its_oxygens_on_Si": 0.37, "share_of_its_oxygens_on_Hf": 0.53}}, "Si_O_Si_bridges": 44, "oxygens_on_one_Si": 8, "O_O_bonds": 0}, "structure_from_the_learned_potentials": {"cell_angstrom": [10.5, 10.5, 29.0], "elements": "Si O Si Si Si O O O O Si O O Si O O O O O Si O O Si O O Si Si O Si O Si O O O O Si O O Si O Si O O O Si Si O Si Si Si O Si O O O Si O O O O O O O O Si O O O O O Si O O O Hf Hf Hf Hf Hf Hf O Hf O Hf O O O O O Hf Hf O O O O Hf O O O Hf O O O O O Hf O O O O Hf Hf Hf Hf O O O O O O O O Hf O Hf O O O Hf O O O O Hf O O O O Hf O Hf O O Hf O Dy O Dy B Dy O B Dy O O O O Dy O O O O O O Dy", "tags": "11110110001110111110001100100110001001000111100100111100011001000011011112122121111121212221122221111212121121221211221111211221112211222222122211111111111111111111", "positions_angstrom": [[9.199, 8.517, 11.884], [9.539, 10.07, 11.718], [6.4, 7.708, 11.714], [2.215, 7.126, 9.47], [8.864, 7.868, 6.335], [10.017, 2.042, 12.09], [1.278, 5.85, 9.964], [5.533, 2.681, 6.673], [7.373, 4.471, 6.033], [2.384, 2.802, 8.888], [2.991, 9.616, 12.879], [9.435, 4.315, 10.25], [5.556, 4.85, 11.605], [10.433, 10.126, 8.563], [4.155, 9.874, 10.307], [8.838, 1.245, 9.804], [9.204, 7.839, 10.385], [3.218, 1.688, 9.676], [7.953, 7.467, 9.389], [9.747, 3.645, 5.384], [7.304, 3.575, 8.477], [9.928, 2.061, 5.764], [9.454, 3.37, 16.55], [10.319, 7.894, 12.858], [4.35, 5.27, 8.792], [6.373, 3.944, 7.183], [2.503, 8.0, 10.803], [0.784, 9.171, 7.551], [3.167, 4.187, 8.673], [0.526, 4.506, 10.488], [8.486, 5.257, 15.542], [6.188, 0.344, 5.654], [8.029, 0.079, 7.499], [1.421, 7.861, 8.237], [0.185, 3.084, 13.094], [2.064, 2.247, 7.425], [4.922, 0.519, 8.006], [6.098, 1.943, 11.952], [10.311, 8.581, 6.414], [8.949, 4.845, 6.165], [3.718, 6.763, 8.872], [0.664, 4.403, 12.13], [7.68, 8.356, 12.508], [8.471, 4.58, 8.995], [4.537, 0.759, 9.583], [1.906, 10.106, 6.868], [2.13, 1.106, 6.292], [8.953, 1.035, 11.419], [5.07, 1.144, 6.506], [5.334, 5.141, 7.524], [3.575, 9.006, 11.539], [4.926, 8.208, 12.207], [5.692, 1.489, 10.425], [7.684, 5.899, 9.41], [7.746, 10.481, 5.893], [3.649, 1.097, 5.708], [9.071, 6.394, 5.66], [5.28, 4.924, 10.027], [6.443, 3.54, 11.912], [9.815, 1.931, 7.393], [0.899, 1.515, 5.293], [5.058, 1.617, 13.103], [9.45, 4.824, 7.722], [9.256, 0.728, 8.332], [8.181, 7.773, 7.82], [7.981, 8.925, 5.454], [4.127, 4.904, 12.28], [7.543, 1.198, 12.175], [8.751, 1.072, 5.176], [0.76, 7.596, 14.16], [6.468, 6.133, 12.034], [1.118, 3.176, 9.794], [8.786, 8.967, 19.648], [7.006, 9.108, 23.394], [5.128, 7.521, 18.223], [8.756, 6.524, 22.296], [5.253, 1.273, 22.293], [3.49, 4.878, 19.662], [5.254, 6.522, 22.297], [1.546, 3.828, 19.329], [7.001, 4.857, 19.649], [1.587, 2.705, 13.766], [8.652, 2.204, 17.968], [5.194, 6.243, 20.036], [1.753, 10.403, 23.764], [4.683, 10.1, 15.331], [0.009, 5.116, 21.816], [1.751, 6.257, 20.199], [0.005, 9.111, 23.395], [1.754, 6.523, 22.3], [0.001, 10.365, 21.811], [1.788, 1.022, 20.081], [0.042, 1.33, 18.243], [3.502, 10.36, 21.809], [0.005, 3.859, 23.397], [7.006, 2.386, 22.005], [1.752, 2.709, 23.821], [5.426, 2.03, 16.387], [8.574, 7.499, 18.245], [3.353, 6.218, 18.193], [8.669, 6.245, 20.132], [8.756, 7.96, 23.822], [1.9, 1.453, 16.347], [5.254, 10.401, 23.766], [7.012, 10.063, 19.72], [0.006, 7.641, 22.005], [9.591, 3.625, 14.167], [8.754, 7.546, 16.234], [8.752, 10.402, 23.77], [3.544, 10.044, 19.744], [8.756, 1.273, 22.295], [3.505, 9.109, 23.394], [0.001, 10.287, 19.684], [1.754, 7.963, 23.824], [6.945, 0.975, 18.266], [3.396, 8.731, 18.093], [7.006, 10.359, 21.81], [3.504, 7.635, 22.008], [5.303, 0.961, 20.211], [4.953, 6.949, 16.221], [5.267, 8.936, 19.854], [5.286, 2.24, 18.528], [0.004, 2.393, 22.002], [2.028, 2.124, 18.221], [0.331, 9.121, 17.95], [7.006, 7.636, 22.006], [8.752, 5.151, 23.767], [1.726, 7.625, 18.602], [8.752, 0.974, 20.112], [3.659, 0.948, 18.316], [5.255, 2.709, 23.819], [3.501, 5.108, 21.814], [10.445, 5.035, 19.72], [5.257, 3.725, 19.985], [7.002, 5.11, 21.811], [3.504, 2.386, 22.006], [5.252, 5.15, 23.769], [3.503, 3.857, 23.397], [8.756, 2.71, 23.823], [1.752, 1.275, 22.292], [6.842, 8.864, 17.864], [5.255, 7.96, 23.82], [7.005, 3.857, 23.395], [1.754, 5.152, 23.776], [0.25, 0.028, 16.228], [1.187, 8.886, 15.046], [3.726, 8.402, 14.599], [9.197, 6.449, 15.572], [3.764, 1.659, 14.853], [2.177, 6.868, 13.85], [9.207, 4.051, 15.414], [5.194, 4.688, 16.417], [8.92, 3.752, 19.425], [10.437, 6.433, 14.974], [6.933, 6.259, 18.17], [6.829, 3.587, 17.98], [2.575, 4.744, 13.563], [3.875, 3.959, 15.056], [10.462, 6.447, 18.256], [1.731, 8.966, 20.074], [6.636, 8.089, 10.13], [3.71, 3.546, 17.994], [8.686, 0.753, 16.356], [6.572, 0.085, 16.234]]}, "structure_after_r2SCAN": {"cell_angstrom": [10.5, 10.5, 29.0], "elements": "Si O Si Si Si O O O O Si O O Si O O O O O Si O O Si O O Si Si O Si O Si O O O O Si O O Si O Si O O O Si Si O Si Si Si O Si O O O Si O O O O O O O O Si O O O O O Si O O O Hf Hf Hf Hf Hf Hf O Hf O Hf O O O O O Hf Hf O O O O Hf O O O Hf O O O O O Hf O O O O Hf Hf Hf Hf O O O O O O O O Hf O Hf O O O Hf O O O O Hf O O O O Hf O Hf O O Hf O Dy O Dy B Dy O B Dy O O O O Dy O O O O O O Dy", "tags": "11110110001110111110001100100110001001000111100100111100011001000011011112122121111121212221122221111212121121221211221111211221112211222222122211111111111111111111", "positions_angstrom": [[9.086, 8.527, 11.819], [9.618, 10.041, 11.745], [6.333, 7.783, 11.641], [2.227, 7.158, 9.464], [8.864, 7.868, 6.335], [10.059, 2.025, 11.909], [1.312, 5.875, 9.966], [5.533, 2.681, 6.673], [7.373, 4.471, 6.033], [2.384, 2.802, 8.888], [2.91, 9.69, 12.858], [9.415, 4.415, 10.245], [5.849, 4.892, 11.632], [10.433, 10.126, 8.563], [4.22, 9.949, 10.388], [8.802, 1.209, 9.787], [9.076, 7.872, 10.331], [3.225, 1.712, 9.694], [7.841, 7.47, 9.349], [9.747, 3.645, 5.384], [7.304, 3.575, 8.477], [9.928, 2.061, 5.764], [9.628, 3.156, 16.524], [10.101, 7.743, 12.761], [4.35, 5.27, 8.792], [6.373, 3.944, 7.183], [2.465, 8.104, 10.743], [0.784, 9.171, 7.551], [3.167, 4.187, 8.673], [0.516, 4.54, 10.437], [8.474, 4.675, 15.181], [6.188, 0.344, 5.654], [8.029, 0.079, 7.499], [1.421, 7.861, 8.237], [0.384, 2.956, 12.876], [2.064, 2.247, 7.425], [4.922, 0.519, 8.006], [6.22, 1.968, 11.772], [10.311, 8.581, 6.414], [8.949, 4.845, 6.165], [3.718, 6.763, 8.872], [0.688, 4.376, 12.062], [7.547, 8.579, 12.418], [8.451, 4.609, 8.983], [4.552, 0.787, 9.573], [1.906, 10.106, 6.868], [2.13, 1.106, 6.292], [8.995, 0.98, 11.374], [5.07, 1.144, 6.506], [5.334, 5.141, 7.524], [3.536, 9.05, 11.555], [4.824, 8.104, 12.122], [5.789, 1.567, 10.246], [7.578, 5.897, 9.34], [7.746, 10.481, 5.893], [3.649, 1.097, 5.708], [9.071, 6.394, 5.66], [5.11, 4.971, 10.183], [6.736, 3.535, 11.712], [9.815, 1.931, 7.393], [0.899, 1.515, 5.293], [5.11, 1.66, 12.848], [9.45, 4.824, 7.722], [9.256, 0.728, 8.332], [8.181, 7.773, 7.82], [7.981, 8.925, 5.454], [4.791, 4.872, 12.848], [7.579, 1.121, 12.118], [8.751, 1.072, 5.176], [0.628, 7.188, 13.88], [6.742, 6.225, 11.895], [1.069, 3.206, 9.71], [8.382, 8.566, 19.054], [6.641, 8.699, 22.595], [4.842, 7.036, 17.471], [8.391, 6.115, 21.496], [4.888, 0.863, 21.494], [3.112, 4.461, 18.878], [4.889, 6.112, 21.498], [1.175, 3.377, 18.742], [6.67, 4.47, 18.881], [1.881, 2.553, 13.172], [8.344, 1.784, 17.508], [4.865, 5.842, 19.264], [1.388, 9.994, 22.965], [4.485, 9.869, 14.952], [-0.356, 4.706, 21.017], [1.345, 5.872, 19.388], [-0.36, 8.702, 22.596], [1.389, 6.113, 21.501], [-0.364, 9.955, 21.012], [1.48, 0.591, 19.321], [-0.29, 0.745, 17.544], [3.138, 9.95, 21.01], [-0.36, 3.449, 22.598], [6.641, 1.976, 21.206], [1.387, 2.3, 23.022], [5.297, 1.79, 15.658], [8.297, 7.168, 17.522], [2.978, 5.843, 17.447], [8.325, 5.887, 19.301], [8.391, 7.55, 23.023], [1.509, 1.045, 15.62], [4.889, 9.992, 22.967], [6.61, 9.638, 18.924], [-0.359, 7.232, 21.206], [10.049, 3.213, 14.197], [8.464, 7.064, 15.461], [8.388, 9.992, 22.971], [3.186, 9.661, 18.896], [8.391, 0.864, 21.496], [3.14, 8.699, 22.594], [-0.381, 9.764, 18.946], [1.389, 7.553, 23.025], [6.617, 0.564, 17.496], [3.051, 8.317, 17.103], [6.642, 9.949, 21.01], [3.139, 7.225, 21.209], [4.928, 0.558, 19.394], [4.73, 6.541, 15.48], [4.87, 8.516, 19.006], [4.921, 1.891, 17.726], [-0.361, 1.983, 21.203], [1.63, 1.72, 17.53], [-0.335, 8.58, 17.238], [6.64, 7.226, 21.207], [8.386, 4.741, 22.968], [1.364, 7.159, 17.738], [8.388, 0.595, 19.316], [3.313, 0.535, 17.459], [4.89, 2.3, 23.02], [3.136, 4.698, 21.014], [10.083, 4.576, 18.884], [4.954, 3.35, 19.168], [6.637, 4.7, 21.012], [3.139, 1.976, 21.207], [4.888, 4.741, 22.97], [3.138, 3.448, 22.598], [8.391, 2.3, 23.024], [1.387, 0.865, 21.492], [6.608, 8.43, 17.141], [4.89, 7.551, 23.021], [6.64, 3.447, 22.596], [1.389, 4.742, 22.977], [-0.131, -0.314, 15.566], [1.038, 8.319, 14.972], [3.334, 8.164, 14.746], [9.078, 5.941, 15.06], [3.504, 1.31, 14.332], [2.074, 6.666, 13.402], [9.4, 3.651, 15.303], [5.632, 4.34, 15.301], [8.499, 3.32, 18.953], [10.368, 5.919, 14.556], [6.598, 5.806, 17.326], [6.644, 3.179, 17.244], [2.757, 4.597, 13.389], [3.719, 3.648, 14.924], [10.14, 5.998, 17.433], [1.396, 8.558, 19.152], [6.527, 8.125, 10.042], [3.236, 3.034, 17.424], [8.477, 0.749, 15.643], [6.446, -0.06, 15.385]]}, "notes_on_the_results": {"known_limit": "Where our DFT code holds a lanthanide's 4f shell in the core, it uses pslibrary's PAW files with an added f projector. That projector was set by agreement with VASP, so a repeat in VASP isn't wholly independent. "}, "run_times": ["melt and quench of 2 cells with the learned potential PET-MAD, 64 runs (164 atoms): 3,274 to 5,510 s each on 4 vCPUs (AMD EPYC).", "r²SCAN relaxation in our DFT code, 128 runs (164 atoms): 138 to 979 s each on 16 vCPUs (AMD EPYC, Intel Xeon).", "HSE06 single point in our DFT code, 4 runs (164 atoms): 504 to 807 s each on 16 vCPUs (AMD EPYC)."]}